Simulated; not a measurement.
{"material": "I4/mcm Ir₃Si(001) on Fm-3m Th(100)", "family": "joints between two conductors", "design": {"substrate": "Th", "film": "Ir3Si", "fit": 1}, "method": "One abrupt interface between two stoichiometric slabs in vacuum, at 0 K, with the film strained to the substrate. Indices are on the axes of each space group's standard setting. Each crystal was relaxed beforehand in r²SCAN+rVV10 in VASP. The learned potential PET-MAD ranked its faces and endings, and with D3 chose the arrangement, and but for magnetic metals and some other magnets set the film's thinning and inner displacements and each slab's far face, which DFT holds as they are. r²SCAN+rVV10 in our DFT code (PAW, 480 eV, dipole correction) relaxed up to 6 Å on each side of the interface, and the same atoms of each slab alone, for up to three pairs of endings. The values are those of the pair with the highest work of separation less the cost of its two cuts, which is the potential's less what the bare slabs gain in DFT.", "check_against_measurements": {"summary": "The works were compared with published values for 30 pairs. The 6 pairs of solid elements, whose values rest on estimated surface energies, were 0.27 J/m² off (root mean square), but the 24 of a metal on a carbide, nitride or boride, mostly measured as liquid drops and then raised by 28% (the median by which the solid metals' calculated surface energies exceed their liquids' measured surface tensions), were 1.3 J/m² too high on average, and their differences hardly beat predicting none (1.15 against 1.26 J/m²). The work functions of 41 faces, nearly all of elements, were 0.31 eV off, and 0.11 eV too low on average. Works between other compounds, and the distance, are unchecked. About a fifth of the library was added after this comparison: most of its magnets, ordered alloys and semimetals, every crystal of over 24 atoms, and those with Pr, Nd or a noble gas.", "properties": {"work of separation": {"bar": "missed, with an error in a change of 1.18 J/m², against a bar of 0.45 and 1.44 for predicting no change", "least_change_taken_as_resolved": "1.45 J/m²"}, "contact potential": {"bar": "missed, with an error in a change of 0.41 eV, against a bar of 0.30 and 0.82 for predicting no change", "least_change_taken_as_resolved": "0.45 eV"}}}, "warnings": ["Nothing tests how far the two crystals would react in time, or whether this interface could be grown. Other faces, endings or oxygen contents can give very different values."], "substrate": {"formula": "Th", "space_group": "Fm-3m", "lattice_lengths_A": [5.022, 5.022, 5.022], "face": "(100)", "cells_in_the_ending": 1, "outer_planes_before_relaxing": "Th, Th at 2.5 Å", "bare_work_function_eV": 3.54}, "film": {"formula": "Ir3Si", "space_group": "I4/mcm", "lattice_lengths_A": [5.228, 5.228, 7.962], "face": "(001)", "cells_in_the_ending": 1, "outer_planes_before_relaxing": "Ir₄, Ir₂Si₂ at 2.0 Å", "on_the_relaxed_bare_face": "each element's outermost atom lies at a depth of 0.0 Å for Ir and 2.0 Å for Si", "note": "The lattice lengths are the unstrained crystal's, and the bare levels the strained film's.", "bare_work_function_eV": 5.44}, "fit": "1 cell of Ir₃Si(001) on 2 of Th(100), with [010] along [001], in 25.2 Å² and 34 atoms; the film is strained by −3.9% and −3.9% in the plane and +3.0% along its normal", "values": {"work_of_separation_J_per_m2": 5.05, "shortest_distance_across_A": 2.78, "contact_potential_eV": 1.9}, "standard_errors": {}, "definitions": {"work_of_separation_J_per_m2": "The energy to part the interface into two relaxed slabs, with the film still strained.", "shortest_distance_across_A": "The shortest distance between an atom of the substrate and one of the film.", "contact_potential_eV": "The film's work function less the substrate's, on the bare faces that join."}, "search": ["the learned potential PET-MAD, with D3's dispersion, relaxed 32 placings of 2 pairs of endings, and has a work of separation of 4.77 J/m² for this one", "Ir₃Si ends, before relaxing and in one cell of its face, in Ir₄, Ir₂Si₂ at 2.0 Å"], "other_endings": ["in the same DFT with Ir₃Si ending in Ir₂Si₂, Ir₄ at 2.0 Å, which ranks 1.49 J/m² behind: contact potential +1.43 eV and work of separation 3.54 J/m², with a bare work function of 4.97 eV for Ir₃Si and Ir–Th nearest across (its joined cell's furthest atom, of Si, moved 0.42 Å)"], "bonding": "shortest distance across 2.78 Å (Ir–Th, the film's atom first); contacts within 1.17 times their covalent radii and 0.7 Å of both atoms' shortest: Ir–Th 31.7 per nm² at 2.78–3.45 Å", "structure": {"cell_A": [[3.551, 3.551, 0.0], [-3.551, 3.551, 0.0], [0.0, 0.0, 35.84]], "symbols": "Th Th Th Th Th Th Th Th Th Th Ir Ir Si Si Ir Ir Ir Ir Ir Ir Si Si Ir Ir Ir Ir Ir Ir Si Si Ir Ir Ir Ir", "substrate_atoms": 10, "positions_from_the_learned_potential_A": [[0.0, 0.01, 6.73], [1.78, 1.78, 9.05], [0.0, 0.0, 11.4], [-1.78, 5.31, 13.81], [3.5, 3.57, 16.46], [0.0, 3.56, 6.73], [-1.77, 1.78, 9.05], [0.0, 3.55, 11.4], [1.78, 5.32, 13.81], [0.1, 3.58, 16.43], [-0.0, 0.41, 29.03], [-0.01, 3.93, 29.03], [1.79, 2.17, 29.11], [-1.79, 2.16, 29.11], [0.44, 5.72, 26.99], [-0.45, 2.17, 26.98], [-1.78, 4.39, 26.98], [1.77, 3.5, 26.99], [-0.01, 3.95, 24.96], [-0.01, 0.39, 24.95], [-1.78, 2.17, 24.95], [1.77, 2.17, 24.95], [0.44, 2.17, 22.92], [-0.45, 5.72, 22.91], [1.77, 4.38, 22.89], [-1.78, 3.49, 22.95], [0.08, 0.42, 20.87], [-0.1, 3.94, 20.86], [1.78, 2.12, 20.87], [-1.76, 2.11, 20.88], [0.49, 5.74, 18.84], [-0.48, 2.17, 18.75], [-1.75, 4.45, 18.36], [1.77, 3.47, 18.93]], "relaxed_positions_A": [[0.0, 0.01, 6.73], [1.78, 1.78, 9.05], [0.0, 0.0, 11.4], [-1.78, 5.3, 13.86], [3.5, 3.5, 16.51], [0.0, 3.56, 6.73], [-1.77, 1.78, 9.05], [0.0, 3.55, 11.4], [1.78, 5.3, 13.9], [0.04, 3.5, 16.51], [-0.0, 0.52, 29.18], [-0.01, 4.04, 29.18], [1.79, 2.28, 29.26], [-1.79, 2.27, 29.26], [0.44, 5.83, 27.14], [-0.45, 2.28, 27.13], [-1.78, 4.5, 27.13], [1.77, 3.61, 27.13], [-0.0, 4.06, 25.11], [-0.0, 0.5, 25.1], [-1.78, 2.28, 25.1], [1.77, 2.28, 25.1], [0.46, 2.3, 23.04], [-0.46, 5.85, 23.04], [1.77, 4.52, 23.06], [-1.78, 3.63, 23.06], [0.02, 0.54, 20.99], [-0.03, 4.09, 20.99], [1.77, 2.2, 20.93], [-1.78, 2.29, 21.05], [0.49, 5.88, 18.97], [-0.49, 2.33, 18.97], [-1.78, 4.62, 18.37], [1.77, 3.62, 19.0]], "largest_force_eV_per_A": 0.025}, "run_times": ["structure search with the learned potential PET-MAD and D3 (34 atoms): 115 s on 16 vCPUs (AMD EPYC).", "r²SCAN+rVV10 relaxation of a slab in our DFT code, 4 runs (24 to 34 atoms): 29 to 192 s each on 16 vCPUs (AMD EPYC).", "r²SCAN+rVV10 single point of a slab in our DFT code, 4 runs (24 to 34 atoms): 13 to 64 s each on 16 vCPUs (AMD EPYC).", "r²SCAN+rVV10 relaxation of a slab in our DFT code (10 atoms): 49 s on 16 vCPUs (AMD EPYC).", "r²SCAN+rVV10 single point of a slab in our DFT code (10 atoms): 32 s on 16 vCPUs (Intel Xeon)."]}